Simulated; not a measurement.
{"formula": "LiCaCrF6", "space_group": "P-31c", "property": "lattice thermal conductivity", "of": {"temperature_K": 300}, "method": {"name": "the phonons' Boltzmann equation with three-phonon, four-phonon and isotope scattering but none by spins, and wave-like tunnelling between branches, on forces from r²SCAN+U", "program": "The DFT code, phono3py 4.13 and FourPhonon 1.3, with our own scripts for the force constants", "known_error": "In our test of r²SCAN near 300 K on 44 crystals that are bonded in three dimensions, it lay typically 13% above single crystals' measured values and 50% above polycrystals', and one in ten was off by a factor of 2. None of those was a metal or a magnet, or held hydrogen."}, "notes": ["The crystal is taken as perfectly ordered, and any mixing of its elements on one kind of site, as in a solid solution, would usually lower the conductivity, and greatly if their masses differ widely.", "The conductivity is a mean over directions, for the perfect lattice as it is at 0 K, whether or not that survives to this temperature.", "The force constants were fitted to the forces in 78 randomly displaced supercells, with Born charges found by perturbation theory with PBEsol+U, on the crystal as relaxed in that, with a U of 2.8 eV on Cr.", "The forces are those of the ferromagnetic state that was calculated, at 0 K. Heat that the spins carry is left out, and so is their scattering of phonons. That scattering would lower the lattice's part, above all where the spins are disordered. In our test at 300 K, MnF₂, MnO and MnTe, and NiO and Fe₂O₃ with a U, came out at 0.7 to 1.4 times their measured conductivities, but Cr₂O₃ at 3.4 times.", "The strongest bonds set the cubic forces' share, which says little of a loosely held atom.", "The carriers' medians are weighted by the heat that each mode carries, and that of the free path needn't be the product of the other two. These medians follow whichever modes still carry the heat, so more scattering can raise them.", "Branches are counted from the lowest at each wavevector.", "The phonons' mesh has 405 wavevectors, and a listed mode's share of the heat is that of all its equivalent wavevectors together. The modes nearest Γ also stand for the longer waves that the mesh misses, so their shares, and those of the lowest frequencies, depend on the mesh.", "Tunnelling between branches is in the conductivity, and is left out of the shares of the heat and of the medians.", "The heat capacity and the diffusivity too are the vibrations' alone.", "Wavevectors q are in the reciprocal axes of the conventional cell.", "The remaining notes are on the crystal's structure and ground state.", "In our tests on five chlorides and bromides, the gap in r²SCAN with a U was up to 1.5 eV too narrow. We have tested no fluoride, whose gap may be several eV too narrow.", "r²SCAN+U can choose the wrong magnetic order, or give one to a crystal that really has none."], "caution": "The crystal's structure or ground state is in some doubt; see the notes after the results.", "values": {"conductivity_W_per_m_K": 4.1, "conductivity_by_axis_W_per_m_K": {"a": 4.0, "b": 4.0, "c": 4.2}, "isotopically_pure_conductivity_W_per_m_K": 4.1, "conductivity_in_100_nm_grains_W_per_m_K": 3.3, "conductivity_by_axis_within_one_100_nm_grain_W_per_m_K": {"a": 3.2, "b": 3.2, "c": 3.4}, "frequency_below_which_heat_is_carried_in_100_nm_grains_cm-1": {"50%": 79, "90%": 216}, "percent_of_heat_by_the_lowest_three_branches_in_100_nm_grains": 57, "lattice_thermal_diffusivity_mm2_per_s": 1.5, "isochoric_heat_capacity_MJ_per_m3_K": 2.8, "heat_carriers": {"median_free_path_nm": 18, "median_speed_km_per_s": 3.0, "median_lifetime_ps": 5.2, "percent_of_heat_capacity_that_carries_half_the_heat": 1.0}, "frequency_below_which_heat_is_carried_cm-1": {"50%": 65, "90%": 191}, "percent_of_heat_by_frequency_cm-1": {"0 to 25": 3, "25 to 50": 33, "50 to 75": 21, "75 to 100": 15, "100 to 125": 5, "125 to 150": 5, "150 to 175": 6, "175 to 200": 3, "200 to 225": 2, "225 to 250": 2, "over 250": 5}, "percent_of_heat_by_branch": {"1": 24, "2": 23, "3": 19, "4": 5, "5": 4, "6": 2, "7 to 54": 24}, "modes_that_carry_the_most_heat": [{"branch": 1, "at": "q = (1/9, 0, 1/5)", "equivalent_wavevectors": 12, "frequency_cm-1": 30, "speed_km_per_s": 3.1, "lifetime_ps": 30, "percent_of_heat": 7.0}, {"branch": 2, "at": "q = (1/9, 0, 1/5)", "equivalent_wavevectors": 12, "frequency_cm-1": 36, "speed_km_per_s": 4.1, "lifetime_ps": 13, "percent_of_heat": 5.4}, {"branch": 3, "at": "q = (1/9, 0, 0)", "equivalent_wavevectors": 6, "frequency_cm-1": 49, "speed_km_per_s": 5.6, "lifetime_ps": 9.6, "percent_of_heat": 4.6}, {"branch": 3, "at": "q = (1/9, 0, 1/5)", "equivalent_wavevectors": 12, "frequency_cm-1": 65, "speed_km_per_s": 5.5, "lifetime_ps": 5.6, "percent_of_heat": 4.1}, {"branch": 2, "at": "q = (1/9, 0, 0)", "equivalent_wavevectors": 6, "frequency_cm-1": 35, "speed_km_per_s": 4.0, "lifetime_ps": 15, "percent_of_heat": 3.6}, {"branch": 3, "at": "q = (0, 0, 1/5)", "equivalent_wavevectors": 2, "frequency_cm-1": 37, "speed_km_per_s": 5.2, "lifetime_ps": 29, "percent_of_heat": 3.5}, {"branch": 1, "at": "q = (1/9, 0, 0)", "equivalent_wavevectors": 6, "frequency_cm-1": 23, "speed_km_per_s": 2.6, "lifetime_ps": 28, "percent_of_heat": 2.9}, {"branch": 2, "at": "q = (1/9, 0, 2/5)", "equivalent_wavevectors": 12, "frequency_cm-1": 58, "speed_km_per_s": 4.0, "lifetime_ps": 6.2, "percent_of_heat": 2.0}], "heat_capacity_weighted_anharmonic_linewidth_percent_of_frequency": 3.7, "cubic_forces_at_classical_thermal_displacements_percent_of_harmonic": 19, "four_phonon_percent_of_heat_carrying_phonons_scattering": 8, "tunnelling_percent_of_conductivity": 14}, "structure": {"cell": {"a": 5.085, "c": 9.791}, "sites": [["Li", "2c", "1/3", "2/3", 0.25], ["Ca", "2b", 0, 0, 0], ["Cr", "2d", "2/3", "1/3", 0.25], ["F", "12i", 0.0147, 0.3633, 0.6404]], "relaxed_in": "r²SCAN+U (U = 1 eV on Cr)", "starting_structure": "a calculated one from the Materials Project"}, "ground_state": {"method": "r²SCAN+U", "program": "dft", "energy_above_hull_meV_per_atom": 0, "magnetic_order": "ferromagnetic", "kind_of_order_is_decided_in_this_method": false}, "notes_on_the_results": {"notes": ["The conductivity would be 8% higher without four-phonon scattering, and unchanged in the relaxation-time approximation.", "Our own correction for the longest sound waves, which phono3py's mesh samples poorly, gives 12% of the conductivity.", "The grains' walls are taken to scatter every phonon. The conductivity in grains includes 0.58 W/(m K) of tunnelling, which was calculated again with the walls' scattering added to the modes' widths. The values by axis within one grain include tunnelling.", "Tunnelling isn't calculated again for the mean values without four-phonon scattering and with one isotope of each element, but is held at 0.58 W/(m K).", "By the fitted force constants, the lowest optical mode at Γ is 94 cm⁻¹, moving the atoms mostly perpendicular to c, with 70% of its kinetic energy on F and 27% on Cr; and the lowest mode of the waves that double the cell, at A, is 62 cm⁻¹, moving the atoms mostly perpendicular to c, with 59% of its kinetic energy on F, 25% on Cr and 13% on Ca. A mode can be low because its atoms are heavy, so these shares needn't show which atom is held most loosely.", "A separate calculation of its harmonic spectrum, by frozen waves, found no imaginary mode at its own wavevectors.", "The remaining notes are on the crystal's structure and ground state.", "The magnetic order is undecided, since the lowest states are too close to rank with confidence.", "The gap depends on the order: in r²SCAN+U and on the same k-points, another state, with opposed spins and no net moment, has a gap that is 0.06 eV wider."]}, "run_times": {"this_property": ["Drawing of randomly displaced supercells: 2 s on 4 vCPUs (AMD EPYC).", "r²SCAN+U single point, 82 runs (spin-polarised): from 10 s (54 atoms, 6 k-points) to 44 s (90 atoms, 2×2×2 k-mesh) on 16 vCPUs, summing to 29 min.", "PBEsol+U single point, 2 runs (18 atoms, spin-polarised): 13 s (48 k-points) and 27 s (256 k-points) on 4 vCPUs (AMD EPYC).", "PBEsol+U relaxation (18 atoms, 48 k-points, spin-polarised, 5 steps): 18 s on 4 vCPUs (AMD EPYC).", "PBEsol+U single point with band energies, 3 runs (18 atoms, 256 k-points, spin-polarised): from 12 s (bands at 12 k-points) to 15 s (bands at 45 k-points) on 16 vCPUs (AMD EPYC), summing to 42 s.", "PBEsol+U DFPT permittivity and Born charges with their ground state (18 atoms, 48 k-points, further k-points of its own for the field's response, spin-polarised): 19 s on 16 vCPUs (AMD EPYC).", "phono3py and FourPhonon, phonon Boltzmann transport with three-phonon scattering and randomly sampled four-phonon processes, after a fit of force constants to given forces (18 atoms, 405 three-phonon q-points): 4.0 min on 16 vCPUs (AMD EPYC).", "Together these used 9.3 vCPU-hours."]}}